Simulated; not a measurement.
{"formula": "GdNiSn", "space_group": "Pnma", "property": "relaxed structure and formation energy", "method": {"name": "r²SCAN", "program": "dft", "known_error": "On alloys and other crystals with few anions or none in our tests, it missed measured formation enthalpies by 0.05 eV per atom and volumes by 1.5% on average. Its competing phases and elements may have used one too. Put on one zero, their energies agreed within 0.13 meV per atom in nine of ten, but about one magnetic run in fifty ended in another state."}, "notes": ["A learned potential took the relaxation's first steps, and DFT finished it. No distortion of lower symmetry was looked for, except any that an order of spins or orbitals brings, so the crystal may be unstable against one.", "The values with spin–orbit coupling rest on a further run, with no atom moved and the spins started along c. All the others leave it out.", "The hull is built from a list of measured and predicted phases of these elements, in the same method. Most of those were relaxed by a learned potential and then loosely by DFT, which in a few left the potential's cell as it was.", "In our tests the cohesive energies of 22 transition metals missed by 0.4 eV per atom on average, and a compound carries its elements' errors in proportion.", "The states at the Fermi level are averaged over about 0.1 eV.", "r²SCAN puts grey tin, the reference for Sn, about 0.1 eV per atom too far below white tin, the metal (against the real difference in Mehl et al., arXiv:2010.07168). So a metal's formation energy can be about 0.1 eV too high for each Sn atom, as our fit to measured intermetallics also finds, with a wide scatter. That changes its energy above the hull only where elemental Sn is a competing phase.", "r²SCAN can choose the wrong magnetic order in a metal."], "caution": "Some of these results are doubtful; see the notes after them.", "structure": {"cell": {"a": 7.243, "b": 4.476, "c": 7.641}, "sites": [["Gd", "4c", -0.0157, 0.25, 0.1994], ["Ni", "4c", 0.1975, 0.25, 0.5856], ["Sn", "4c", 0.3137, 0.25, 0.9129]], "relaxed_in": "r²SCAN", "before_relaxation": {"source": "a measured one from the Crystallography Open Database", "space_group": "Pnma", "cell": {"a": 7.237, "b": 4.48, "c": 7.683}, "sites": [["Gd", "4c", 0, 0.25, 0.2], ["Ni", "4c", 0.199, 0.25, 0.59], ["Sn", "4c", 0.301, 0.25, 0.91]]}}, "values": {"formation_energy_eV_per_atom": -0.653, "energy_above_hull_meV_per_atom": 0, "cohesive_energy_eV_per_atom": 4.63, "band_gap_eV": 0.0, "states_at_fermi_level_per_eV_per_atom": 0.63, "unenhanced_sommerfeld_coefficient_mJ_per_K2_per_mol_of_atoms": 1.49, "density_g_per_cm3": 8.97, "volume_Å3_per_atom": 20.64, "magnetic_order": "antiferromagnetic", "kind_of_order_is_decided_in_this_method": true, "net_moment_μB_per_formula_unit": 0.0, "formation_energy_with_spin_orbit_eV_per_atom": -0.655, "band_gap_with_spin_orbit_eV": 0.0, "states_at_fermi_level_with_spin_orbit_per_eV_per_atom": 0.63, "dimensions_of_bonding": 3, "is_polar": false, "nearest_neighbours_Å": {"Ni–Sn": 2.6, "Gd–Ni": 3.01}, "neighbours": {"Gd": "6 Ni (1 at 3.01, 2 at 3.07 and 3 at 3.33 Å), 6 Sn at 3.13 to 3.24 Å and 4 Gd (2 at 3.70 and 2 at 3.79 Å)", "Ni": "4 Sn (2 at 2.60, 1 at 2.64 and 1 at 2.78 Å) and 6 Gd (1 at 3.01, 2 at 3.07 and 3 at 3.33 Å)", "Sn": "4 Ni (2 at 2.60, 1 at 2.64 and 1 at 2.78 Å) and 6 Gd at 3.13 to 3.24 Å"}, "shortest_distances_of_other_pairs_Å": {"Sn–Sn": 3.75, "Ni–Ni": 3.86}, "lowest_mixture_of_other_formulas": [{"formula": "Gd2NiSn2", "space_group": "C2/m", "share_of_atoms": 0.682, "formation_energy_eV_per_atom": -0.718, "structure_is_by_analogy": true}, {"formula": "Gd3Ni8Sn4", "space_group": "P6_3mc", "share_of_atoms": 0.227, "formation_energy_eV_per_atom": -0.442, "structure_is_from": "OQMD"}, {"formula": "GdNi5", "space_group": "P6/mmm", "share_of_atoms": 0.091, "formation_energy_eV_per_atom": -0.274, "structure_is_from": "the Materials Project"}], "energy_above_that_mixture_meV_per_atom": -38}, "measured": ["Measured at an unlisted temperature: a = 7.237 Å, b = 4.480 Å and c = 7.683 Å (Rossi et al., Journal of the Less-Common Metals 107, 99, 1985; COD 1522797). The relaxed volume is 0.6% smaller. In the measured cell, the relaxed fractional coordinates put every atom within 0.12 Å of its measured place.", "Measured: volume 20.76 Å³/atom (diffraction)."], "notes_on_the_results": {"notes": ["The formation energy is relative to ferromagnetic hcp Gd, ferromagnetic fcc Ni and grey Sn.", "Learned potentials relaxed some other structures of this formula and put them higher, and DFT didn't calculate them, so one may still be lower. The nearest is in space group P-62m, and is estimated to lie about 40 meV per atom higher.", "The relaxed crystal is itself among the listed phases, and the Materials Project or the COD lists a sample in its space group."]}, "run_times": {"relaxation_and_ground_state": ["r²SCAN single point (12 atoms, 54 k-points, spin-polarised): 26 s on 4 vCPUs (AMD EPYC).", "r²SCAN single point, 17 runs (spin-polarised): from 11 s (12 atoms, 210 k-points, light settings) to 94 s (24 atoms, 192 k-points) on 16 vCPUs (AMD EPYC), summing to 9.5 min.", "r²SCAN relaxation, 2 runs (spin-polarised): 28 s (12 atoms, 160 k-points, 5 steps) and 2.8 min (24 atoms, 192 k-points, 4 steps) on 16 vCPUs (AMD EPYC).", "r²SCAN single point with band energies (24 atoms, 192 k-points, bands at 159 k-points, spin-polarised): 2.3 min on 16 vCPUs (AMD EPYC).", "r²SCAN single point with density of states (24 atoms, 48 k-points, 384-point k-mesh for the density of states, spin-polarised): 93 s on 16 vCPUs (AMD EPYC).", "r²SCAN+SOC single point with density of states (24 atoms, 48 k-points, 384-point k-mesh for the density of states): 53 min on 16 vCPUs (AMD EPYC).", "Together these used 19 vCPU-hours."]}}